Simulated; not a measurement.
{"material": "amorphous Si₆₂B₃₈ oxynitride with 62% N", "nominal_atomic_percent": {"B": 15.96, "N": 35.97, "O": 22.04, "Si": 26.03}, "how_its_cells_were_made": "The learned potential PET-MAD-S 1.6 cooled 6 melts of about 100 atoms (starting temperature 3900 to 4400 K) at 110 to 120 K/ps, with its pressure corrected to DFT's, to 45% of their starting temperature, and then to 300 K in a few ps. VASP, in r²SCAN+rVV10 without spin, then relaxed each glass's atoms and volume at 0 K. Springs kept the hot anions from pairing. So fast a quench leaves more disorder than a real glass has, and the composition may really crystallise or unmix.", "caution": "Some of these results are doubtful; see the notes after them.", "cell": "Number 4 of 6. One cell's values scatter about the glass's.", "atoms_in_the_cell": {"B": 16, "N": 36, "O": 22, "Si": 26}, "structure": {"method": "A learned potential's quench, last relaxed in r²SCAN+rVV10 by our DFT code.", "cubic_cell_side_angstrom": 10.444, "positions_angstrom": {"B": [[1.32, 2.74, 9.55], [2.03, 8.67, 8.77], [7.7, 2.73, 1.49], [4.74, 9.34, 0.33], [4.61, 2.22, 3.09], [7.85, 5.77, 3.64], [0.56, 4.89, 8.71], [6.82, 9.41, 10.23], [8.24, 3.3, 4.98], [3.77, 10.43, 8.74], [5.34, 1.87, 8.18], [4.93, 6.42, 6.08], [7.56, 10.12, 4.31], [3.32, 1.67, 6.92], [8.6, 0.43, 1.04], [10.12, 6.93, 3.45]], "N": [[1.36, 9.51, 9.75], [1.35, 4.1, 2.27], [0.93, 0.45, 3.95], [7.56, 10.32, 0.27], [9.48, 8.06, 9.3], [7.87, 4.49, 4.31], [5.24, 5.91, 0.45], [4.01, 1.29, 8.11], [0.72, 6.15, 4.15], [6.85, 3.79, 1.7], [3.89, 10.33, 10.21], [10.36, 0.61, 6.25], [0.97, 4.1, 9.89], [7.65, 6.42, 0.27], [3.27, 3.01, 6.39], [3.77, 5.25, 8.76], [5.09, 3.28, 3.95], [6.25, 6.23, 8.28], [9.89, 5.7, 8.78], [8.56, 1.77, 1.49], [3.19, 9.28, 8.11], [6.52, 5.89, 3.0], [5.93, 3.23, 8.25], [3.7, 7.0, 6.56], [1.56, 7.4, 8.33], [1.41, 4.98, 7.46], [0.2, 8.3, 3.48], [2.16, 8.88, 5.45], [9.79, 9.97, 1.16], [1.83, 1.89, 0.2], [6.41, 0.99, 7.75], [3.17, 2.04, 2.78], [1.09, 2.34, 8.07], [5.06, 4.98, 6.21], [1.98, 10.04, 1.86], [5.75, 8.57, 9.97]], "O": [[2.42, 6.02, 0.6], [8.81, 6.67, 3.31], [4.9, 9.56, 6.2], [3.87, 10.23, 3.83], [7.02, 8.76, 7.57], [8.57, 6.79, 6.96], [9.24, 2.49, 4.51], [2.64, 0.75, 6.18], [10.24, 6.13, 0.98], [9.72, 0.32, 8.93], [6.61, 9.57, 3.52], [0.99, 3.54, 5.2], [7.35, 2.84, 5.91], [5.51, 1.29, 2.62], [6.09, 7.12, 5.77], [8.86, 2.45, 7.87], [7.34, 10.41, 5.6], [4.84, 9.19, 1.69], [3.67, 3.77, 0.79], [0.09, 7.75, 6.29], [8.82, 0.02, 3.85], [3.02, 4.85, 4.4]], "Si": [[1.45, 4.61, 3.98], [1.07, 5.12, 0.88], [2.24, 0.17, 0.27], [9.83, 1.02, 4.66], [7.3, 2.43, 7.46], [1.39, 10.39, 5.64], [2.63, 6.19, 7.77], [2.45, 2.93, 1.51], [2.57, 0.5, 3.15], [10.12, 1.39, 7.81], [6.34, 10.01, 6.81], [6.18, 6.89, 9.85], [0.98, 7.71, 4.96], [10.06, 7.17, 7.79], [3.52, 8.72, 6.53], [4.11, 3.98, 5.24], [9.26, 6.57, 10.15], [1.63, 3.47, 6.75], [5.23, 10.14, 2.91], [5.26, 4.82, 7.93], [6.43, 4.19, 3.39], [6.65, 5.51, 1.33], [0.4, 9.66, 2.48], [3.75, 5.23, 0.04], [10.11, 9.51, 9.93], [7.06, 7.19, 7.1]]}}, "density": {"method": "The volume that VASP's r²SCAN+rVV10 gave after the learned potential's quench.", "known_error": "It was 4% from the measured density (root mean square) in 45 oxide glasses and dense films.", "g_per_cm3": 2.56}, "thermal_conductivity": {"method": "Calculated by the harmonic theory of Allen and Feldman, in r²SCAN+rVV10 without spin, by our plane-wave PAW DFT code. That relaxed the cell's atoms again at its volume, to 0.003 eV/Å, and found its force constants by perturbation theory, at 500 eV and Γ. They were interpolated to 4×4×4 wavevectors, with the long-ranged forces of the Born charges. A mode's diffusivity sums its couplings to the others by the heat flux, and we gave that sum's delta function a Gaussian's standard deviation of 2 meV, which is four spacings of the lower half of the modes. The modes have Bose–Einstein statistics, and the structure is frozen at every temperature. Anharmonicity, the long free paths of sound waves, any electrons' heat and a film's interfaces are left out.", "known_error": "It usually reads low, and it failed its check on films. For about 55 bulk oxide glasses at room temperature, it gave a median 0.8 of the measured value, and 0.65 to 1.1 for eight in ten. About a quarter of those were measured as diffusivities, which we multiplied by our own heat capacities. For 19 oxide and nitride films the median was 0.8 too, but that range was 0.5 to 1.6, and it predicted the changes between one laboratory's films no better than assuming none. In–Zn and In–Ga–Zn oxides read 0.45 to 0.75, and no oxide of Hf or Zr could be checked. Other temperatures are nearly unchecked, and the cold values can be much lower still, as Si₃N₄'s was at 100 K.", "at_300_k_w_per_m_k": 1.06, "along_x_y_and_z_at_300_k_w_per_m_k": [1.12, 1.1, 0.974], "by_temperature_w_per_m_k": {"100 K": 0.41, "150 K": 0.638, "200 K": 0.818, "250 K": 0.956, "300 K": 1.06, "400 K": 1.21, "500 K": 1.31, "600 K": 1.37}}, "dielectric_response": {"method": "Perturbation theory in r²SCAN+rVV10 by our DFT code, on a shifted 2×2×2 mesh, with the ions' part from the harmonic modes at Γ. One soft mode can dominate that part in a cell.", "known_error": "These weren't themselves checked against measurements. In 356 oxide cells both constants were a median 2% above those of a method in VASP, whose static constant erred by about 25% against measured oxides. That one was 1.6 to 1.8 times too high for five of nine films with much La or Zr, and only 0.4 to 0.6 of the four highest measured constants, those of Nb₂O₅, SrTa₂O₆, LaLuO₃ and a bismuth borate.", "electronic_dielectric_constant": 3.24, "static_dielectric_constant": 5.9, "mean_born_charges_e": {"B": 2.11, "N": -2.18, "O": -1.82, "Si": 3.26}}, "notes_on_the_results": {"caution": ["In this cell, as last relaxed in r²SCAN+rVV10 by our DFT code, boron has only two neighbours within 2 Å at 2 of 16 sites. The learned potential's fast quench often leaves such atoms, which a real glass needn't have. In r²SCAN+rVV10, cells with them typically have a harmonic mode at 1,800 to 2,100 cm⁻¹, which cells without them lack."]}, "run_times": ["r²SCAN+rVV10 relaxation, perturbation theory with a field and Allen–Feldman sums in our DFT code (100 atoms): 312 s on 16 vCPUs (AMD EPYC)."]}